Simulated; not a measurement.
{"material": "amorphous SiO₂/largely crystalline HfO₂ with an oxide layer of 50% In and 50% Nb, at 10.9×10¹⁴ cations/cm²", "family": "thinner and thicker dipole layers between amorphous silica and largely crystalline hafnia", "design": {"dopant": "Nb", "codopant": "In", "share": 50, "cations": 12}, "added_cations_1e14_per_cm2": {"In": 5.44, "Nb": 5.44}, "method": "Learned potentials made this structure. NEP89 quenched the two films, and PET-MAD relaxed them, and then, with every mass set to 25 u, melted the middle of the stack at 5000 K, held it at 3200 K for 4.5 ps, cooled it to 1400 K in 9 ps and then to 100 K, and relaxed it. r²SCAN at 500 eV (PAW, Γ point, dipole correction) then relaxed it for up to 12 steps, towards 0.12 eV/Å. Atoms tagged 0 stayed where the potentials put them, and those tagged 2 moved as one body. The undoped stacks' and crystalline oxides' values were calculated beforehand in the DFT code, with the same PAW files. A threshold shift is the vacuum step of a blank, which is the same stack with a layer of HfO₂, less this stack's. The blank's layer has as many cations as this one. What HSE06 adds to the blank is taken from a blank with eight. No cell was tested for whether bonds still join the silica to the hafnia.", "check_against_measurements": "At this dose the method failed its check. With La, Al and Y, mean shifts from the blank were 0.37 V off, where predicting no shift gives 0.29, though the three came out in the measured order. From the stack with no layer, which wasn't the check's zero, they were 0.20 V off. The measured values were interpolated or scaled from other doses, and the other elements and quantities are unchecked at this one. No measured shift was compared for In. No measured shift was compared for Nb.", "limits": "There is no silicon channel, gate metal or fixed charge, and the layer was put at the interface by hand. The potentials have no explicit long-range electrostatics. PET-MAD's energies favour large dipoles more than r²SCAN's do, so it probably exaggerates differences between layers. The slab's free faces can set its gap. The melt's height is fixed by an assumed volume for each oxide, which the added thickness mostly repeats.", "note": "This is one small glass. Its step scatters from glass to glass by 0.6 to 1.2 V, depending on the layer, so only the mean of many is a prediction. A state's shares are as the DFT code divides it among the atoms, and another division would give other shares.", "zero_of_the_shifts": "The blank only adds HfO₂ to HfO₂, which should shift nothing, yet its vacuum step lies 0.41 ± 0.05 V from that of the stack with no layer, for an unknown cause. So the zero of these shifts is unsure by about that much, and those from the blank were mostly more negative than the measured ones. This layer's mean shift is negative from the blank and positive from the stack with no layer, so the calculation doesn't show which way it moves a threshold.", "threshold_shift_of_all_cells_V": {"mean": -0.185, "standard_error": 0.071, "cells": 127, "mean_from_the_stack_with_no_layer": 0.226}, "r2SCAN": {"vacuum_step_hafnia_less_silica_eV": -0.876, "slab_gap_eV": 3.174, "highest_filled_state_shares": {"Si": 0.0, "O": 0.94, "Hf": 0.04, "In": 0.0, "Nb": 0.01}, "lowest_empty_state_shares": {"Si": 0.01, "O": 0.42, "Hf": 0.07, "In": 0.16, "Nb": 0.34}, "threshold_shift_V": -0.647, "largest_force_left_eV_per_angstrom": 0.084, "dopants": {"In": {"effective_coordination_number": 4.3, "oxygen_bond_angstrom": 2.102, "share_of_its_oxygens_on_Si": 0.38, "share_of_its_oxygens_on_Hf": 0.54}, "Nb": {"effective_coordination_number": 4.32, "oxygen_bond_angstrom": 1.91, "share_of_its_oxygens_on_Si": 0.12, "share_of_its_oxygens_on_Hf": 0.56}}, "Si_O_Si_bridges": 42, "oxygens_on_one_Si": 12, "O_O_bonds": 0}, "structure_from_the_learned_potentials": {"cell_angstrom": [10.5, 10.5, 31.0], "elements": "Si O O O O O O O O O Si Si O Si O O O O O Si O O Si Si Si O O Si O O O O O Si Si Si Si O O O Si O Si O O Si O Si O O O O O O O Si Si O O Si O Si Si O O Si O O O O O Si Hf Hf O Hf Hf O O O Hf O Hf O O O O O O O O O O O Hf Hf O O O O O O O O O O O Hf O O O Hf O Hf Hf O Hf O O Hf O Hf Hf O O Hf O O Hf O O Hf Hf O Hf O O O Hf O Hf O O Hf O O O O In Nb In O O O O O O Nb O O Nb O O In O O In O O O O In In Nb Nb O O Nb O O", "tags": "010010000000111110100001100110100011110101010110101010110010011000011110111212122212222222211122112221121221121212111212122211122111212111121221111111111111111111111111111111111111", "positions_angstrom": [[1.001, 0.464, 6.366], [0.688, 9.201, 10.154], [0.733, 9.462, 5.74], [10.414, 1.648, 6.025], [4.442, 0.057, 10.581], [9.079, 9.995, 8.704], [3.467, 5.588, 7.579], [7.79, 6.24, 5.378], [2.524, 7.428, 5.753], [0.857, 7.606, 7.691], [3.625, 1.691, 6.83], [9.263, 5.832, 5.961], [8.85, 0.398, 12.054], [1.933, 0.134, 14.104], [7.02, 4.164, 12.492], [10.009, 2.686, 12.358], [7.21, 6.596, 11.658], [1.061, 4.887, 7.928], [10.019, 7.81, 12.233], [0.24, 6.236, 8.321], [2.949, 3.075, 7.317], [9.174, 3.035, 8.058], [0.988, 7.881, 6.089], [7.906, 5.119, 11.456], [0.356, 2.927, 13.74], [4.939, 6.402, 5.43], [7.831, 2.153, 6.0], [5.539, 4.566, 12.998], [0.178, 6.612, 9.898], [4.55, 7.909, 7.511], [5.016, 2.435, 9.813], [6.599, 3.22, 8.058], [0.977, 0.293, 7.972], [2.572, 4.368, 8.191], [9.361, 1.708, 11.264], [0.083, 10.42, 9.266], [0.53, 7.818, 10.972], [7.16, 9.007, 10.606], [10.41, 6.859, 5.369], [5.722, 5.959, 13.906], [3.802, 6.824, 6.546], [8.173, 2.341, 10.31], [9.294, 2.764, 6.434], [7.705, 4.768, 9.858], [5.089, 1.95, 6.162], [6.191, 7.681, 11.087], [2.896, 4.055, 9.753], [7.906, 3.385, 9.035], [1.039, 1.429, 13.899], [3.947, 0.714, 8.064], [5.601, 0.915, 12.784], [9.305, 6.053, 7.585], [0.019, 1.216, 10.215], [6.349, 5.993, 7.54], [1.946, 7.299, 11.696], [4.006, 3.362, 10.723], [7.565, 9.588, 9.034], [6.233, 4.165, 5.604], [3.14, 10.429, 12.932], [6.339, 5.727, 5.934], [6.504, 0.295, 8.808], [5.015, 0.872, 9.282], [4.195, 0.818, 12.027], [2.498, 0.951, 5.919], [7.126, 8.416, 8.015], [6.422, 2.822, 6.471], [9.533, 4.225, 5.709], [9.416, 5.101, 11.82], [5.478, 7.147, 9.767], [4.677, 4.577, 11.584], [1.569, 4.032, 13.427], [5.906, 7.376, 8.246], [1.812, 2.957, 21.491], [3.498, 5.724, 20.391], [7.006, 9.523, 21.89], [8.802, 7.087, 25.203], [7.116, 0.289, 20.174], [1.798, 8.342, 23.618], [6.895, 4.46, 18.123], [1.802, 0.367, 23.813], [3.551, 9.754, 24.102], [5.301, 8.342, 23.62], [5.214, 8.322, 21.467], [0.054, 5.938, 25.626], [3.551, 3.131, 25.573], [8.801, 5.615, 23.816], [0.051, 8.377, 25.575], [5.3, 3.091, 23.617], [7.047, 3.13, 25.572], [7.05, 8.38, 25.578], [3.552, 0.691, 25.627], [1.847, 6.925, 19.951], [3.587, 9.427, 22.066], [0.006, 6.963, 21.715], [3.551, 4.502, 24.102], [0.051, 9.752, 24.104], [1.471, 1.82, 19.674], [7.178, 9.424, 18.285], [0.052, 3.129, 25.571], [7.05, 0.69, 25.631], [1.802, 3.092, 23.617], [7.031, 7.061, 21.226], [0.162, 4.258, 21.901], [3.552, 5.94, 25.629], [5.172, 9.902, 20.042], [8.8, 8.342, 23.62], [5.303, 0.366, 23.812], [8.799, 2.933, 21.463], [1.924, 10.042, 20.375], [5.3, 5.616, 23.813], [4.577, 3.705, 14.008], [7.051, 9.752, 24.106], [3.505, 4.285, 21.989], [1.803, 7.087, 25.2], [5.344, 2.99, 21.447], [0.219, 9.729, 18.556], [9.006, 8.533, 17.958], [8.8, 0.366, 23.817], [3.429, 2.539, 18.224], [5.302, 1.837, 25.2], [4.822, 7.218, 19.624], [8.801, 1.838, 25.202], [5.301, 7.087, 25.202], [7.05, 5.941, 25.626], [0.228, 4.603, 18.024], [3.551, 0.86, 19.542], [7.018, 1.739, 21.611], [0.052, 0.69, 25.627], [1.802, 1.839, 25.2], [3.596, 6.982, 21.887], [8.911, 4.439, 20.144], [1.882, 8.294, 21.515], [7.05, 4.503, 24.102], [0.053, 9.512, 21.93], [0.052, 4.503, 24.101], [8.869, 9.593, 20.145], [7.018, 4.224, 21.932], [3.003, 6.385, 14.243], [8.81, 8.044, 21.458], [1.804, 5.617, 23.81], [0.122, 5.604, 20.145], [3.547, 8.381, 25.572], [8.8, 3.092, 23.618], [3.151, 8.069, 13.169], [3.44, 2.239, 11.767], [2.42, 0.089, 15.619], [10.103, 9.361, 16.201], [1.401, 9.092, 13.817], [9.839, 5.215, 16.222], [3.355, 4.69, 15.13], [9.851, 8.343, 14.416], [7.556, 8.696, 14.095], [5.575, 1.864, 19.491], [2.047, 3.886, 16.145], [0.109, 1.686, 21.764], [5.079, 4.439, 19.988], [4.532, 8.68, 14.608], [5.436, 3.312, 17.86], [5.122, 8.176, 12.189], [6.026, 2.196, 16.709], [0.065, 0.282, 20.371], [0.736, 1.683, 17.214], [3.376, 9.926, 18.037], [5.15, 8.712, 18.15], [0.021, 6.437, 14.684], [1.907, 4.353, 19.938], [7.12, 10.143, 12.603], [9.943, 3.539, 14.914], [4.459, 4.734, 16.594], [8.925, 1.5, 19.918], [3.594, 1.817, 21.353], [7.068, 5.447, 19.934], [0.499, 5.718, 12.852], [1.547, 9.599, 17.061], [6.013, 7.658, 14.763], [5.91, 7.537, 16.55], [8.812, 6.98, 16.761], [1.499, 3.06, 17.933], [1.899, 7.932, 16.853], [9.232, 7.102, 19.486]]}, "structure_after_r2SCAN": {"cell_angstrom": [10.5, 10.5, 31.0], "elements": "Si O O O O O O O O O Si Si O Si O O O O O Si O O Si Si Si O O Si O O O O O Si Si Si Si O O O Si O Si O O Si O Si O O O O O O O Si Si O O Si O Si Si O O Si O O O O O Si Hf Hf O Hf Hf O O O Hf O Hf O O O O O O O O O O O Hf Hf O O O O O O O O O O O Hf O O O Hf O Hf Hf O Hf O O Hf O Hf Hf O O Hf O O Hf O O Hf Hf O Hf O O O Hf O Hf O O Hf O O O O In Nb In O O O O O O Nb O O Nb O O In O O In O O O O In In Nb Nb O O Nb O O", "tags": "010010000000111110100001100110100011110101010110101010110010011000011110111212122212222222211122112221121221121212111212122211122111212111121221111111111111111111111111111111111111", "positions_angstrom": [[1.001, 0.464, 6.366], [0.731, 9.193, 10.11], [0.733, 9.462, 5.74], [10.414, 1.648, 6.025], [4.479, -0.022, 10.53], [9.079, 9.995, 8.704], [3.467, 5.588, 7.579], [7.79, 6.24, 5.378], [2.524, 7.428, 5.753], [0.857, 7.606, 7.691], [3.625, 1.691, 6.83], [9.263, 5.832, 5.961], [8.864, 0.381, 11.957], [1.955, 0.006, 13.939], [7.195, 4.106, 12.384], [9.989, 2.708, 12.234], [7.304, 6.579, 11.638], [1.061, 4.887, 7.928], [9.895, 8.022, 12.136], [0.24, 6.236, 8.321], [2.949, 3.075, 7.317], [9.174, 3.035, 8.058], [0.988, 7.881, 6.089], [8.069, 5.138, 11.419], [0.411, 2.76, 13.584], [4.939, 6.402, 5.43], [7.831, 2.153, 6.0], [5.691, 4.415, 12.851], [0.094, 6.634, 9.871], [4.55, 7.909, 7.511], [5.033, 2.392, 9.761], [6.599, 3.22, 8.058], [0.977, 0.293, 7.972], [2.572, 4.368, 8.191], [9.344, 1.694, 11.183], [0.088, 10.405, 9.255], [0.442, 7.836, 10.951], [7.175, 8.998, 10.59], [10.41, 6.859, 5.369], [5.747, 5.776, 13.785], [3.802, 6.824, 6.546], [8.126, 2.309, 10.266], [9.294, 2.764, 6.434], [7.839, 4.788, 9.828], [5.089, 1.95, 6.162], [6.273, 7.65, 11.07], [2.896, 4.038, 9.751], [7.906, 3.385, 9.035], [0.95, 1.202, 13.658], [3.947, 0.714, 8.064], [5.616, 0.866, 12.735], [9.305, 6.053, 7.585], [0.02, 1.229, 10.154], [6.349, 5.993, 7.54], [1.853, 7.212, 11.629], [4.022, 3.294, 10.668], [7.565, 9.588, 9.034], [6.233, 4.165, 5.604], [3.171, 10.314, 12.796], [6.339, 5.727, 5.934], [6.504, 0.295, 8.808], [5.024, 0.834, 9.259], [4.226, 0.746, 11.962], [2.498, 0.951, 5.919], [7.126, 8.416, 8.015], [6.422, 2.822, 6.471], [9.533, 4.225, 5.709], [9.563, 5.203, 11.828], [5.516, 7.121, 9.772], [4.785, 4.48, 11.479], [1.703, 3.739, 13.225], [5.906, 7.376, 8.246], [2.145, 2.806, 21.093], [3.825, 5.574, 19.963], [7.335, 9.378, 21.467], [9.135, 6.948, 24.775], [7.435, 0.158, 19.768], [2.131, 8.202, 23.19], [7.211, 4.282, 17.661], [2.134, 0.227, 23.385], [3.884, 9.614, 23.674], [5.633, 8.202, 23.192], [5.546, 8.168, 21.067], [0.387, 5.798, 25.198], [3.883, 2.991, 25.145], [9.134, 5.475, 23.388], [0.384, 8.238, 25.147], [5.632, 2.951, 23.189], [7.38, 2.99, 25.144], [7.383, 8.24, 25.15], [3.885, 0.551, 25.199], [2.179, 6.769, 19.535], [3.924, 9.28, 21.639], [0.331, 6.838, 21.279], [3.884, 4.363, 23.674], [0.384, 9.613, 23.676], [1.787, 1.647, 19.322], [7.46, 9.332, 17.885], [0.384, 2.99, 25.143], [7.383, 0.551, 25.203], [2.134, 2.953, 23.189], [7.357, 6.904, 20.825], [0.488, 4.112, 21.468], [3.884, 5.8, 25.201], [5.487, 9.757, 19.64], [9.133, 8.202, 23.192], [5.636, 0.226, 23.384], [9.116, 2.793, 21.05], [2.249, 9.902, 20.01], [5.633, 5.477, 23.385], [4.791, 3.463, 13.829], [7.383, 9.613, 23.678], [3.83, 4.144, 21.556], [2.135, 6.947, 24.772], [5.677, 2.85, 21.031], [0.573, 9.472, 18.245], [9.27, 8.433, 17.613], [9.133, 0.226, 23.389], [3.706, 2.318, 17.851], [5.634, 1.698, 24.772], [5.181, 7.043, 19.236], [9.134, 1.698, 24.774], [5.633, 6.948, 24.774], [7.382, 5.801, 25.198], [0.563, 4.575, 17.661], [3.842, 0.689, 19.159], [7.337, 1.599, 21.198], [0.384, 0.55, 25.199], [2.135, 1.7, 24.772], [3.919, 6.828, 21.464], [9.225, 4.287, 19.717], [2.214, 8.133, 21.1], [7.382, 4.364, 23.674], [0.359, 9.37, 21.512], [0.385, 4.363, 23.673], [9.178, 9.442, 19.718], [7.348, 4.083, 21.5], [3.057, 6.112, 13.901], [9.119, 7.898, 21.052], [2.136, 5.478, 23.382], [0.438, 5.456, 19.73], [3.88, 8.241, 25.144], [9.133, 2.952, 23.19], [3.18, 7.934, 13.086], [3.454, 2.155, 11.685], [2.514, 0.095, 15.424], [10.319, 9.221, 15.945], [1.505, 8.931, 13.743], [9.928, 5.078, 15.96], [3.574, 4.484, 14.889], [9.874, 8.101, 14.264], [7.554, 8.627, 13.989], [5.914, 1.718, 19.063], [2.313, 3.538, 15.794], [0.427, 1.531, 21.39], [5.41, 4.286, 19.56], [4.47, 8.446, 14.597], [5.719, 3.14, 17.47], [5.207, 8.071, 12.211], [6.202, 2.086, 16.213], [0.385, 0.144, 19.999], [0.742, 1.68, 17.017], [3.629, 9.69, 17.684], [5.448, 8.564, 17.799], [0.22, 6.252, 14.431], [2.225, 4.175, 19.515], [7.184, 10.15, 12.617], [10.054, 3.365, 14.794], [4.625, 4.618, 16.376], [9.256, 1.352, 19.531], [3.93, 1.678, 20.937], [7.389, 5.315, 19.476], [0.864, 5.507, 12.669], [1.837, 9.325, 16.753], [6.048, 7.525, 14.53], [6.142, 7.301, 16.295], [8.973, 6.911, 16.336], [1.743, 2.938, 17.618], [2.148, 7.669, 16.415], [9.498, 6.93, 19.073]]}, "run_times": ["melt and quench of 2 cells with the learned potential PET-MAD, 64 runs (180 atoms): 2,372 to 5,645 s each on 4 vCPUs (AMD EPYC, Intel Xeon).", "r²SCAN relaxation, 128 runs (180 atoms): 135 to 1,018 s each on 16 vCPUs (AMD EPYC, Intel Xeon).", "HSE06 single point, 4 runs (180 atoms): 771 to 895 s each on 16 vCPUs (AMD EPYC)."]}